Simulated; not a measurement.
{"formula": "CsCeHg2Br8", "space_group": "P-1", "property": "electric field gradients and quadrupole couplings", "method": {"name": "r²SCAN+rVV10", "program": "dft", "known_error": "These runs use the DFT code's usual PAW data, as the ground state did."}, "notes": ["The gradients are for atoms at rest. Vzz is the tensor's principal value of largest size. A coupling is the size of eQVzz/h, for the isotope's tabulated quadrupole moment Q (Stone, IAEA, INDC(NDS)-0833, 2021). A site's number counts its element's sites in the structure's order.", "Spin–orbit coupling is left out, which can move the gradients at and beside Ce and Hg. In our tests it moved some heavy elements' by next to nothing, and Bi's in Bi₂Se₃ by over half.", "We haven't compared a gradient at Hg with measurement, so the known error doesn't cover it.", "The gradients are those of the magnetic state, whose order, uneven filling of the orbitals or slight distortion can give a site a gradient or an asymmetry that the structure's symmetry forbids. Where it makes a site's atoms differ, the largest is given. An NQR line leaves out the hyperfine field of that order, which would split it.", "The remaining notes are on the crystal's structure and ground state.", "r²SCAN leaves the 4f electron of trivalent Ce at the Fermi level, which can make an insulator a metal. A partly filled 4f shell has several states in r²SCAN, and a calculation can end in one that is up to 0.1 eV per atom above the lowest.", "Beside the open 4f shell of trivalent Ce, Eu or Yb, the gap in r²SCAN+rVV10 usually opens at the 4f levels, and was 4 to 8 times too narrow in our tests on five oxides.", "r²SCAN+rVV10 can choose the wrong magnetic order, or give one to a crystal that really has none."], "caution": "The crystal's structure or ground state is in some doubt; see the notes after the results.", "values": {"sites": {"Cs": {"Vzz_1e21_V_per_m2": -5.57, "asymmetry": 0.4, "isotope": "133Cs", "quadrupole_coupling_size_MHz": 0.462, "highest_NQR_line_MHz": 0.097}, "Ce": {"Vzz_1e21_V_per_m2": null}, "Hg": {"Vzz_1e21_V_per_m2": -34.3, "asymmetry": 0.34, "Vzz_axis": "towards a neighbouring Br", "isotope": "201Hg", "quadrupole_coupling_size_MHz": 321, "highest_NQR_line_MHz": 164}, "Br1": {"Vzz_1e21_V_per_m2": 13.1, "asymmetry": 0.56, "isotope": "79Br", "quadrupole_coupling_size_MHz": 98.1, "highest_NQR_line_MHz": 51.6}, "Br2": {"Vzz_1e21_V_per_m2": 12.0, "asymmetry": 0.77, "isotope": "79Br", "quadrupole_coupling_size_MHz": 89.6, "highest_NQR_line_MHz": 49.1}, "Br3": {"Vzz_1e21_V_per_m2": 34.7, "asymmetry": 0.37, "isotope": "79Br", "quadrupole_coupling_size_MHz": 259, "highest_NQR_line_MHz": 132}, "Br4": {"Vzz_1e21_V_per_m2": 38.8, "asymmetry": 0.24, "isotope": "79Br", "quadrupole_coupling_size_MHz": 290, "highest_NQR_line_MHz": 146}}}, "structure": {"cell": {"a": 6.736, "b": 7.112, "c": 9.586, "alpha": 76.41, "beta": 77.55, "gamma": 81.03}, "sites": [["Cs", "1a", 0, 0, 0], ["Ce", "1g", 0, 0.5, 0.5], ["Hg", "2i", 0.4846, 0.5429, 0.2082], ["Br", "2i", 0.0824, 0.5261, 0.7824], ["Br", "2i", 0.1904, 0.842, 0.3397], ["Br", "2i", 0.4009, 0.2729, 0.4377], ["Br", "2i", 0.5389, 0.7659, 0.9575]], "relaxed_in": "r²SCAN+rVV10", "starting_structure": "a calculated one from the Alexandria database"}, "ground_state": {"method": "r²SCAN+rVV10", "program": "dft", "energy_above_hull_meV_per_atom": 64, "magnetic_order": "ferromagnetic", "kind_of_order_is_decided_in_this_method": false}, "notes_on_the_results": {"notes": ["In 10²¹ V/m², Vzz comes out as −5.65 (asymmetry 0.62) at Ce. That isn't given as a value, since the f shell may be partly filled, and this calculation can't be relied on for which of its orbitals are filled.", "The remaining notes are on the crystal's structure and ground state.", "The crystal's relaxation moved far from the starting structure.", "The crystal's strongest bonds, judged by their lengths, formed layers before its relaxation, and now form a three-dimensional network.", "The magnetic order is undecided, since the lowest states are too close to rank with confidence."]}, "run_times": {"this_property": ["r²SCAN+rVV10 single point with electric field gradients (12 atoms, 96 k-points, spin-polarised): 4.8 min on 4 vCPUs (Intel Xeon)."]}}